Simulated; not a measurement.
{"subject": "A step of wet etching: the Ga–N bond of Ga(OH)₂(H₂O)–NHGa(OH)₂(H₂O), attacked in water by two HF, with 3 further water molecules", "context": "The cluster is a free molecule that stands for one site of GaN, with no lattice to hold it. A metal starts with at most four neighbours here, fewer than it has in many solids, and so may react far more easily than its film. Its levels include its uptake of water, which is taken to be fast, so they aren't like for like with a nonmetal's. It can take up only the case's own few waters, which it shares with any second metal, so it may still have too few. The etchant is met in concentrated HF. Clusters and etchants are crossed systematically, so this needn't be a workable etch, and one step's rate isn't a film's etch rate.", "cluster_smiles": "[OH][Ga]([OH])(<-[OH2])[NH:2][Ga:1]([OH])([OH])<-[OH2]", "etchant_smiles": "[FH:3].F", "numbered_atoms": "1 is the centre, 2 leaves it, and 3 or an atom like it attacks. Protons on N, O, S and halogens are free to move, so the names are of the starting forms.", "total_charge": 0, "method": {"search": "A learned potential (OrbMol-v2), with a correction for the solvent that we fitted to DFT, searched at random for the complexes, intermediates and saddles, with protons passing directly or by way of the other molecules. It kept only paths on which the named etchant breaks the named bond, though a water may bind the centre too, and which leave the cluster's other bonds whole. So an attack by another of the molecules, on another bond or on a capping group may be faster. It also left out structures with a further bridge to a metal, which can be much lower. Most of that search ran on a quicker network that we taught to copy the potential, which then refined the lowest. A second search tried more of the waters on each metal, and other ways of sharing them and their protons, at the minima and saddles of the likelier paths, and a third did so again at those that then seemed to decide the barrier. DFT converged those that seemed clearly lower, and ωB97M-V chose among them. B3LYP-D4 binds each of a metal's ligands about 10 kJ/mol more weakly than ωB97M-V. That, and its liking for H₃O⁺, were then allowed for in choosing those forms, the paths and the side wells. All structures are closed shells, so no path by way of radicals, or of the solid's own electrons and holes, was searched.", "structures_and_vibrations": "B3LYP-D4 in PySCF, in a C-PCM continuum of water with SMD's radii (but at least 2 Å for metals), then converged the lowest candidates, followed each saddle downhill to both its ends by relaxations in short steps, and gave the vibrations, by differences of its forces. Its basis is def2-SVP on H to F, and def2-TZVP on heavier atoms without the main groups' f functions, with diffuse functions on N, chalcogens and halogens. Every structure, vibration and energy here is from DFT or beyond. ", "energies": "Final energies are single points by PySCF, in the def2-TZVPD basis with density fitting, in SMD's continuum of water at 25 °C, with SMD18's radii for Br and I and at least 2 Å for each metal. Elements past Kr have def2's scalar-relativistic core potentials, and there is no other relativity, no spin–orbit coupling and no counterpoise correction. The second continuum is C-PCM, with 1.2 times the van der Waals radii (1.32 Å for H, and at least 2.4 Å for metals) and no surface tensions. The values in a vacuum are on the same structures. There most ions with two or more negative charges don't bind their last electrons, which only the basis holds in. CCSD(T) is a composite estimate of its basis limit in a vacuum, with ωB97M-V's solvation energy added: Hartree–Fock in quadruple zeta, MP2's correlation extrapolated from triple and quadruple zeta (both by PySCF), and Psi4's DLPNO-CCSD(T) less its local MP2 in triple zeta, with its normal cut-offs, but for a tight one on pairs and looser ones on triples. The bases are jun-cc-pV(n+d)Z for H, B to F and Al to Cl, cc-pwCVnZ for the d block, and aug-cc-pwCVnZ less its highest diffuse shell for the heavier p block, with core potentials from Cu on. The d block's outer cores and the heavier p block's d shells are correlated, and other cores are frozen. On 14 small reactions of ours, the local approximation was 0.014 eV (0.6% of their mean size) from canonical CCSD(T) on average, and at most 0.04 eV (3%), and bound every complex a little too weakly.", "charges_and_bond_orders": "Charges, Wiberg's bond orders (both in intrinsic atomic orbitals) and frontier levels are ωB97M-V's in SMD. Atoms are numbered by their lines in that point's own structure, and angles are in degrees.", "free_energies": "A free energy adds to each method's energy the zero-point and thermal terms of a rigid rotor and harmonic oscillator, with Grimme's free-rotor entropy for soft modes, at 1 mol/L. Each state is the lowest arrangement that was found for it, with no symmetry number or entropy of conformers, so values are for one bond. Changes of conformer and of hydrogen bonds, the moves of protons away from an intermediate's centre or within the reactants' and products' complexes, and a metal's uptake of water are all taken to be fast.", "barriers_and_rates": "The barrier is the largest rise in free energy along the path, from the separate reactants, their complex, or any intermediate that is reached before that rise's top. B3LYP-D4, with estimated thermal terms, judges which minima off the path are so reached. But where such a minimum seemed deep enough to raise the barrier, and its way in lay within about 30 kJ/mol of that top, ωB97M-V at 25 °C settles it for all methods. Every method's barrier is along the path that is lowest by ωB97M-V, which needn't be its own lowest. Rates are Eyring's, with no tunnelling or recrossing. The continuum is that of pure water at 25 °C at every temperature, which is a rough stand-in for a hot or concentrated bath, and its own entropy is counted in the energy. Bringing molecules together costs a gas's entropy here, so a barrier from the separate reactants probably grows too fast with temperature, by roughly 15 kJ/mol in 100 K, and these rates give no reliable activation energy."}, "known_errors": "These calculations missed their check against measurements, in every method. On 31 measured rates of molecules in water, ωB97M-V's barriers are 13 kJ/mol (17%) off on average, which is over a hundredfold in rate. It orders 49 of 53 clearly different pairs of molecules' rates rightly, but its differences are about as far off as the measured ones are large. Against 19 etch rates of Si, Ge and their compounds, each taken as one site's barrier, it's 27 kJ/mol (30%) off, and orders only 16 of 21 clear pairs rightly, so it doesn't predict selectivities. Its 22 activation energies are 30 kJ/mol (51%) too low on average. No molecule tested an oxidation, fluoride's attack on Si, or any bond of Si or Ge but Si–O, and nothing tested HfO₂, ZrO₂, a low-k film or any III–V compound but AlN. For metals, ωB97M-V's barriers are 15 kJ/mol (29%) too low on average for eight exchanges on dissolved Al and Ga. Against nine etch rates of metals' oxides they are 44 (54%) too low, and order only 8 of 14 clear pairs rightly. In our own tests, three new searches in place of the one, with an earlier and less thorough way of following them up, moved 102 barriers by 4 kJ/mol (6%) on average, 13 of them by over 10, and by at most 26. Converging and vibrating the structures again in a triple-zeta basis on every atom moved 21 smaller cases' barriers by 1.2 kJ/mol (1.4%) on average, and by at most 4. The forces leave out the grid's response. Adding it, on a finer grid, moved 34 structures' free energies by 0.3 kJ/mol on average (0.4% of a typical barrier), and by at most 3.", "separate_reactants": {"about": "The zero of every level is the cluster alone at 1 mol/L, and the etchant together with its waters at 1 mol/L, each in the continuum. That leaves out the coming together of HF and HF from a dilute bath, whose free energy is +4 kJ/mol by ωB97M-V at 1 mol/L, from three waters round each. The cluster's form has NH₂(Ga)(Ga) and OH(Ga) in place of the named form's NH(Ga)(Ga) and OH₂(Ga), since none was found that is clearly lower by ωB97M-V. Its metal has taken up no more water there, so the other levels include any that it then binds.", "cluster": {"centre": "Ga6", "centre's_charge": 1.39, "centre's_neighbours": [{"atoms": "Ga6–N5", "group": "NH₂(Ga), which leaves", "length_ang": 1.963, "bond_order": 0.54, "charge": -0.96, "hydrogen_bonds_accepted": 0}, {"atoms": "Ga6–O7", "group": "OH₂", "length_ang": 1.975, "bond_order": 0.42, "charge": -0.71, "hydrogen_bonds_accepted": 0, "angle_from_the_leaving_atom": 96}, {"atoms": "Ga6–O8", "group": "OH", "length_ang": 1.833, "bond_order": 0.71, "charge": -0.95, "hydrogen_bonds_accepted": 0, "angle_from_the_leaving_atom": 109}, {"atoms": "Ga6–O9", "group": "OH", "length_ang": 1.825, "bond_order": 0.74, "charge": -0.92, "hydrogen_bonds_accepted": 0, "angle_from_the_leaving_atom": 119}], "highest_filled_eV": -10.765, "lowest_empty_eV": 0.337}, "etchant_with_its_waters": {"molecules": "2 HF + 3 H₂O", "highest_filled_eV": -11.835}}, "mechanism": "binding first: the metal takes a new group, beside its waters or in place of one, and the bond breaks afterwards", "lowest_path_found": [{"point": "the reactants' complex", "molecules": "Ga₂H₁₃NO₇²⁺ + 2 F⁻ + 2 H₂O", "free_energy_at_25_C_kJ_per_mol": {"ωB97M-V": -23.6, "PBE0-D3(BJ)": -24.7, "r²SCAN-D4": -34.7, "LC-ωPBE-D3(BJ)": -21.3, "ωB97M-V in C-PCM": -15.7}, "energy_without_thermal_terms_by_ωB97M-V_kJ_per_mol": -110.4, "centre": "Ga6", "centre's_charge": 1.36, "centre's_neighbours": [{"atoms": "Ga6–N5", "group": "NH₂(Ga), which leaves", "length_ang": 1.962, "bond_order": 0.53, "charge": -0.95, "hydrogen_bonds_accepted": 0}, {"atoms": "Ga6–O7", "group": "OH", "length_ang": 1.84, "bond_order": 0.72, "charge": -0.93, "hydrogen_bonds_accepted": 0, "angle_from_the_leaving_atom": 123}, {"atoms": "Ga6–O8", "group": "OH₂", "length_ang": 1.936, "bond_order": 0.48, "charge": -0.73, "hydrogen_bonds_accepted": 0, "angle_from_the_leaving_atom": 120}, {"atoms": "Ga6–O9", "group": "OH₂", "length_ang": 2.094, "bond_order": 0.35, "charge": -0.71, "hydrogen_bonds_accepted": 0, "angle_from_the_leaving_atom": 89}, {"atoms": "Ga6–O12", "group": "OH₂", "length_ang": 2.055, "bond_order": 0.38, "charge": -0.71, "hydrogen_bonds_accepted": 0, "angle_from_the_leaving_atom": 90}]}, {"point": "saddle 1", "what": "Between the two ends of its descents, Ga6–F11 forms and H18 moves from F11 to O4.", "unstable_mode_per_cm": "124i", "that_mode_mostly_changes": ["Ga6–F11", "O4–H18", "F11–H18"], "free_energy_at_25_C_kJ_per_mol": {"ωB97M-V": -9.9, "PBE0-D3(BJ)": -11.4, "r²SCAN-D4": -21.3, "LC-ωPBE-D3(BJ)": -6.8, "ωB97M-V in C-PCM": -8.0}, "energy_without_thermal_terms_by_ωB97M-V_kJ_per_mol": -85.1, "centre": "Ga6", "centre's_charge": 1.34, "centre's_neighbours": [{"atoms": "Ga6–N5", "group": "NH₂(Ga), which leaves", "length_ang": 1.974, "bond_order": 0.52, "charge": -0.96, "hydrogen_bonds_accepted": 0}, {"atoms": "Ga6–O7", "group": "OH", "length_ang": 1.835, "bond_order": 0.72, "charge": -0.93, "hydrogen_bonds_accepted": 0, "angle_from_the_leaving_atom": 114}, {"atoms": "Ga6–O8", "group": "OH", "length_ang": 1.851, "bond_order": 0.64, "charge": -0.87, "hydrogen_bonds_accepted": 1, "angle_from_the_leaving_atom": 121}, {"atoms": "Ga6–O9", "group": "OH₂", "length_ang": 1.978, "bond_order": 0.43, "charge": -0.72, "hydrogen_bonds_accepted": 0, "angle_from_the_leaving_atom": 98}, {"atoms": "Ga6–F11", "group": "FH", "length_ang": 2.487, "bond_order": 0.15, "charge": -0.58, "hydrogen_bonds_accepted": 0, "angle_from_the_leaving_atom": 79}], "other_changing_bonds": [{"atoms": "O4–H18", "length_ang": 1.243, "bond_order": 0.39}, {"atoms": "F11–H18", "length_ang": 1.116, "bond_order": 0.43}]}, {"point": "intermediate 1", "what": "an intermediate with the bond whole, and a new group other than water on the metal", "molecules": "Ga₂H₁₁NO₆F⁺ + F⁻ + 3 H₂O", "free_energy_at_25_C_kJ_per_mol": {"ωB97M-V": -42.9, "PBE0-D3(BJ)": -39.9, "r²SCAN-D4": -49.9, "LC-ωPBE-D3(BJ)": -36.6, "ωB97M-V in C-PCM": -43.7}, "energy_without_thermal_terms_by_ωB97M-V_kJ_per_mol": -132.0, "centre": "Ga6", "centre's_charge": 1.38, "centre's_neighbours": [{"atoms": "Ga6–N5", "group": "NH₂(Ga), which leaves", "length_ang": 1.979, "bond_order": 0.51, "charge": -0.95, "hydrogen_bonds_accepted": 0}, {"atoms": "Ga6–O7", "group": "OH", "length_ang": 1.868, "bond_order": 0.61, "charge": -0.88, "hydrogen_bonds_accepted": 1, "angle_from_the_leaving_atom": 113}, {"atoms": "Ga6–O8", "group": "OH₂", "length_ang": 2.041, "bond_order": 0.38, "charge": -0.72, "hydrogen_bonds_accepted": 0, "angle_from_the_leaving_atom": 92}, {"atoms": "Ga6–F10", "group": "F", "length_ang": 1.828, "bond_order": 0.57, "charge": -0.64, "hydrogen_bonds_accepted": 0, "angle_from_the_leaving_atom": 121}, {"atoms": "Ga6–O12", "group": "OH₂", "length_ang": 2.09, "bond_order": 0.35, "charge": -0.71, "hydrogen_bonds_accepted": 0, "angle_from_the_leaving_atom": 89}]}, {"point": "saddle 2", "what": "Between the two ends of its descents, Ga6–F11 forms.", "unstable_mode_per_cm": "108i", "that_mode_mostly_changes": ["Ga6–F11"], "free_energy_at_25_C_kJ_per_mol": {"ωB97M-V": -22.3, "PBE0-D3(BJ)": -13.6, "r²SCAN-D4": -26.6, "LC-ωPBE-D3(BJ)": -13.5, "ωB97M-V in C-PCM": -20.2}, "energy_without_thermal_terms_by_ωB97M-V_kJ_per_mol": -103.3, "centre": "Ga6", "centre's_charge": 1.4, "centre's_neighbours": [{"atoms": "Ga6–N5", "group": "NH₂(Ga), which leaves", "length_ang": 1.942, "bond_order": 0.56, "charge": -0.95, "hydrogen_bonds_accepted": 0}, {"atoms": "Ga6–O7", "group": "OH₂", "length_ang": 1.932, "bond_order": 0.46, "charge": -0.72, "hydrogen_bonds_accepted": 0, "angle_from_the_leaving_atom": 116}, {"atoms": "Ga6–O8", "group": "OH", "length_ang": 1.825, "bond_order": 0.73, "charge": -0.92, "hydrogen_bonds_accepted": 0, "angle_from_the_leaving_atom": 119}, {"atoms": "Ga6–F10", "group": "F", "length_ang": 1.846, "bond_order": 0.53, "charge": -0.62, "hydrogen_bonds_accepted": 1, "angle_from_the_leaving_atom": 103}, {"atoms": "Ga6–F11", "group": "F", "length_ang": 2.641, "bond_order": 0.12, "charge": -0.69, "hydrogen_bonds_accepted": 2, "angle_from_the_leaving_atom": 84}], "other_imaginary_modes_counted_as_real_per_cm": ["41i"]}, {"point": "intermediate 2", "what": "an intermediate with the bond whole, and a new group other than water on the metal", "molecules": "Ga₂H₁₁NO₆F₂ + 3 H₂O", "free_energy_at_25_C_kJ_per_mol": {"ωB97M-V": -65.8, "PBE0-D3(BJ)": -47.7, "r²SCAN-D4": -68.2, "LC-ωPBE-D3(BJ)": -49.3, "ωB97M-V in C-PCM": -71.1}, "energy_without_thermal_terms_by_ωB97M-V_kJ_per_mol": -157.6, "centre": "Ga6", "centre's_charge": 1.33, "centre's_neighbours": [{"atoms": "Ga6–N5", "group": "NH₂(Ga), which leaves", "length_ang": 2.037, "bond_order": 0.47, "charge": -0.95, "hydrogen_bonds_accepted": 0}, {"atoms": "Ga6–O7", "group": "OH₂", "length_ang": 2.079, "bond_order": 0.35, "charge": -0.71, "hydrogen_bonds_accepted": 0, "angle_from_the_leaving_atom": 93}, {"atoms": "Ga6–O8", "group": "OH₂", "length_ang": 2.074, "bond_order": 0.36, "charge": -0.71, "hydrogen_bonds_accepted": 0, "angle_from_the_leaving_atom": 86}, {"atoms": "Ga6–O9", "group": "OH₂", "length_ang": 2.068, "bond_order": 0.35, "charge": -0.7, "hydrogen_bonds_accepted": 0, "angle_from_the_leaving_atom": 93}, {"atoms": "Ga6–F10", "group": "F", "length_ang": 1.902, "bond_order": 0.47, "charge": -0.64, "hydrogen_bonds_accepted": 1, "angle_from_the_leaving_atom": 173}, {"atoms": "Ga6–F11", "group": "F", "length_ang": 1.88, "bond_order": 0.5, "charge": -0.68, "hydrogen_bonds_accepted": 0, "angle_from_the_leaving_atom": 93}]}, {"point": "held point 1", "what": "No lower saddle was found for this part, in which Ga6–N5 breaks and H21 moves from O8 to O3. In its place this is the structure relaxed with N5–Ga6 held apart, from which DFT falls to the bonded side when it's let go.", "force_left_on_that_bond_eV_per_ang": 0.01, "free_energy_at_25_C_kJ_per_mol": {"ωB97M-V": 4.1, "PBE0-D3(BJ)": 14.2, "r²SCAN-D4": 0.1, "LC-ωPBE-D3(BJ)": 15.4, "ωB97M-V in C-PCM": -6.3}, "energy_without_thermal_terms_by_ωB97M-V_kJ_per_mol": -68.7, "centre": "Ga6", "centre's_charge": 1.4, "centre's_neighbours": [{"atoms": "Ga6–N5", "group": "NH₂(Ga), which leaves", "length_ang": 3.53, "bond_order": 0.05, "charge": -1.01, "hydrogen_bonds_accepted": 0}, {"atoms": "Ga6–O7", "group": "OH₂", "length_ang": 2.003, "bond_order": 0.4, "charge": -0.72, "hydrogen_bonds_accepted": 0, "angle_from_the_leaving_atom": 87}, {"atoms": "Ga6–O8", "group": "OH", "length_ang": 1.897, "bond_order": 0.54, "charge": -0.81, "hydrogen_bonds_accepted": 2, "angle_from_the_leaving_atom": 74}, {"atoms": "Ga6–O9", "group": "OH₂", "length_ang": 1.987, "bond_order": 0.42, "charge": -0.69, "hydrogen_bonds_accepted": 0, "angle_from_the_leaving_atom": 69}, {"atoms": "Ga6–F10", "group": "F", "length_ang": 1.836, "bond_order": 0.55, "charge": -0.65, "hydrogen_bonds_accepted": 0, "angle_from_the_leaving_atom": 175}, {"atoms": "Ga6–F11", "group": "F", "length_ang": 1.878, "bond_order": 0.5, "charge": -0.67, "hydrogen_bonds_accepted": 0, "angle_from_the_leaving_atom": 82}]}, {"point": "the products' complex", "molecules": "GaH₅O₃F₂ + GaH₆NO₃ + 3 H₂O", "free_energy_at_25_C_kJ_per_mol": {"ωB97M-V": -71.8, "PBE0-D3(BJ)": -65.1, "r²SCAN-D4": -79.5, "LC-ωPBE-D3(BJ)": -64.1, "ωB97M-V in C-PCM": -75.6}, "energy_without_thermal_terms_by_ωB97M-V_kJ_per_mol": -155.1, "centre": "Ga6", "centre's_charge": 1.4, "centre's_neighbours": [{"atoms": "Ga6–N5", "group": "NH₃(Ga), which leaves", "length_ang": 3.974, "bond_order": 0, "charge": -0.79, "hydrogen_bonds_accepted": 0}, {"atoms": "Ga6–O7", "group": "OH", "length_ang": 1.857, "bond_order": 0.64, "charge": -0.91, "hydrogen_bonds_accepted": 1}, {"atoms": "Ga6–O8", "group": "OH₂", "length_ang": 2.078, "bond_order": 0.34, "charge": -0.71, "hydrogen_bonds_accepted": 0}, {"atoms": "Ga6–O9", "group": "OH₂", "length_ang": 1.937, "bond_order": 0.46, "charge": -0.73, "hydrogen_bonds_accepted": 0}, {"atoms": "Ga6–F10", "group": "F", "length_ang": 1.912, "bond_order": 0.45, "charge": -0.64, "hydrogen_bonds_accepted": 1}, {"atoms": "Ga6–F11", "group": "F", "length_ang": 1.834, "bond_order": 0.56, "charge": -0.65, "hydrogen_bonds_accepted": 0}]}], "barrier": {"at_25_C_kJ_per_mol": {"ωB97M-V": 69.9, "PBE0-D3(BJ)": 61.9, "r²SCAN-D4": 68.3, "LC-ωPBE-D3(BJ)": 64.7, "ωB97M-V in C-PCM": 64.8}, "range_over_the_methods_kJ_per_mol": 8.0, "that_range_as_percent_of_ωB97M-V's_barrier": 11, "by_ωB97M-V_it_runs": "from intermediate 2 to held point 1", "its_parts_by_ωB97M-V_kJ_per_mol": {"energy_in_a_vacuum": 111.4, "the_continuum": -22.5, "zero_point_energy": -14.8, "thermal_enthalpy": 2.0, "minus_T_times_entropy": -6.2}, "the_same_rise_by_the_structures'_B3LYP-D4_kJ_per_mol": 61.7}, "rates": [{"celsius": 25, "barrier_by_ωB97M-V_kJ_per_mol": 69.9, "log10_of_the_rate_per_second_with_1_mol_per_L_of_etchant_with_its_parts_together": {"ωB97M-V": 0.5, "PBE0-D3(BJ)": 1.9, "r²SCAN-D4": 0.8, "LC-ωPBE-D3(BJ)": 1.5, "ωB97M-V in C-PCM": 1.4}}, {"celsius": 80, "barrier_by_ωB97M-V_kJ_per_mol": 69.5, "log10_of_the_rate_per_second_with_1_mol_per_L_of_etchant_with_its_parts_together": {"ωB97M-V": 2.6, "PBE0-D3(BJ)": 3.8, "r²SCAN-D4": 2.8, "LC-ωPBE-D3(BJ)": 3.4, "ωB97M-V in C-PCM": 3.3}}], "net_reaction": {"about": "That bond's reaction with the neutral reagent, between separate molecules in the continuum with no explicit water, each at 1 mol/L but for water, which is pure. The form of [OH][Ga]([OH])(<-[OH2])[NH][Ga]([OH])([OH])<-[OH2] that is used has NH₂(Ga)(Ga) and OH(Ga) in place of the named form's NH(Ga)(Ga) and OH₂(Ga), since none was found that is clearly lower by ωB97M-V. The form of [NH2][Ga]([OH])([OH])<-[OH2] that is used has NH₃(Ga) and OH(Ga) in place of the named form's NH₂(Ga) and OH₂(Ga), since none was found that is clearly lower by ωB97M-V. Against eight measured equilibria, ωB97M-V's net reactions are 28 kJ/mol (109%) too favourable for the four in which HF replaces a borate's OH, and 6 (47%) off on average for the rest. Against the NBS tables (Wagman et al., J. Phys. Chem. Ref. Data 11, Suppl. 2, 1982), ωB97M-V in SMD hydrates a lone HF 14 kJ/mol (43%) too weakly, and a water 4 kJ/mol (16%) too strongly, which by itself makes the side with HF too high.", "smiles": "F + [OH][Ga]([OH])(<-[OH2])[NH][Ga]([OH])([OH])<-[OH2] >> [NH2][Ga]([OH])([OH])<-[OH2] + [OH][Ga]([OH])(<-[OH2])[F]", "free_energy_at_25_C_kJ_per_mol": {"ωB97M-V": -54.0, "PBE0-D3(BJ)": -46.7, "r²SCAN-D4": -50.9, "LC-ωPBE-D3(BJ)": -52.5, "CCSD(T)": -53.6, "ωB97M-V in C-PCM": -43.9}, "energy_without_thermal_terms_by_ωB97M-V_kJ_per_mol": -31.6}, "other_saddles_or_held_points": {"about": "These are the structures' own B3LYP-D4 energies, with no thermal terms, above the reactants' complex. None is on the paths above.", "list": [{"between": ["the products' complex", "intermediate 1"], "is_a_saddle": true, "energy_kJ_per_mol": 71.3, "changing_bonds_ang": ["O–H 1.02", "N–Ga 3.06"]}]}, "starts_in_the_search": 9750, "doubts": ["Some of these results are doubtful; see the notes after them."], "series": ["M(OH)₂(H₂O)–NHM(OH)₂(H₂O), in which what changes is the element M", "Ga(OH)₂(H₂O)–NHGa(OH)₂(H₂O) with each etchant"], "structures_ang": {"the separate cluster": ["O -0.517 -1.581 -1.218", "Ga 0.485 -1.435 0.378", "O -0.716 -1.233 1.777", "O 1.844 -2.663 0.526", "N 1.234 0.393 0.251", "Ga -0.198 1.701 -0.057", "O -0.881 0.864 -1.710", "O -1.450 1.530 1.270", "O 0.253 3.384 -0.599", "H -0.039 -2.058 -1.913", "H -1.351 -1.961 1.838", "H 1.505 -3.556 0.693", "H -1.798 1.090 -1.943", "H 1.934 0.441 -0.496", "H -0.809 -0.175 -1.631", "H -1.407 0.604 1.590", "H 0.181 4.025 0.124", "H 1.729 0.631 1.117"], "the reactants' complex": ["O -0.833 0.453 3.401", "Ga 0.351 0.198 2.024", "O 0.064 -1.562 1.325", "O 2.165 0.127 2.374", "N -0.042 1.599 0.707", "Ga -0.248 1.248 -1.212", "O -0.628 2.571 -2.434", "O -0.205 -0.571 -1.873", "O -2.304 0.988 -0.916", "F -2.573 -1.410 -1.610", "F 1.362 -2.136 -0.725", "O 1.787 1.394 -1.467", "O -2.394 -2.210 0.840", "O 3.166 -0.316 -0.117", "H -2.520 -1.973 -0.122", "H 0.615 -1.835 0.508", "H 2.488 0.939 2.793", "H -1.111 -1.023 -1.829", "H -0.904 2.061 1.016", "H 0.175 3.022 -2.732", "H 0.475 -1.209 -1.450", "H -2.825 1.611 -1.448", "H -2.587 0.056 -1.193", "H 0.699 2.302 0.809", "H 2.368 0.737 -0.936", "H 2.068 1.321 -2.393", "H -0.675 -0.162 4.133", "H -2.551 -3.164 0.902", "H -0.902 -1.831 1.153", "H 2.605 -1.098 -0.353", "H 2.916 -0.126 0.824"], "saddle 1": ["O -0.823 2.530 2.604", "Ga -0.598 1.650 1.025", "O -1.815 0.191 1.090", "O -0.997 2.641 -0.538", "N 1.159 0.954 0.557", "Ga 1.377 0.090 -1.205", "O 3.070 0.249 -1.894", "O -0.057 -0.125 -2.356", "O 1.420 -1.787 -0.582", "F -0.977 -1.837 2.152", "F 0.922 2.439 -1.882", "O 1.615 -1.678 2.053", "O -0.931 -2.927 -0.285", "O -2.365 -0.731 -1.283", "H -0.147 3.212 2.735", "H -2.116 -0.121 0.177", "H -1.302 3.548 -0.378", "H -0.005 2.617 -1.287", "H 1.461 0.284 1.276", "H 3.245 1.155 -2.188", "H -0.149 0.675 -2.895", "H 1.666 -1.843 0.389", "H 0.515 -2.240 -0.604", "H -1.456 -0.666 1.584", "H 1.826 1.732 0.600", "H 0.633 -1.786 2.196", "H 2.050 -2.346 2.603", "H -0.992 -2.634 0.660", "H -1.583 -2.356 -0.741", "H -3.118 -0.435 -1.813", "H -1.528 -0.454 -1.769"], "intermediate 1": ["O 0.536 0.735 2.860", "Ga 0.437 -0.469 1.469", "O -1.459 -0.759 1.143", "O 0.561 -3.487 -0.625", "N 1.085 0.436 -0.137", "Ga -0.333 1.276 -1.232", "O -2.012 1.261 -0.415", "O -0.770 -0.480 -2.175", "O -0.325 3.162 2.157", "F 0.044 2.023 -2.857", "F -1.836 -2.321 -0.715", "O 0.188 3.124 -0.406", "O 1.257 -2.104 1.640", "O 1.519 -1.819 -2.527", "H 1.036 -2.551 2.471", "H -1.821 0.067 0.681", "H 0.878 -3.080 0.218", "H -1.251 -1.168 -1.621", "H 1.777 1.140 0.139", "H -2.198 2.100 0.033", "H 0.064 -0.944 -2.467", "H -0.006 2.271 2.475", "H 0.197 3.815 2.647", "H 1.589 -0.246 -0.715", "H -0.012 3.201 0.583", "H -0.239 3.882 -0.837", "H 0.134 0.402 3.677", "H -0.370 -3.159 -0.690", "H -1.635 -1.496 0.434", "H 1.254 -2.514 -1.863", "H 1.711 -2.298 -3.347"], "saddle 2": ["O -0.599 2.109 2.355", "Ga -0.536 1.081 0.814", "O -0.977 -0.685 1.794", "O 0.022 2.791 -0.279", "N 1.265 0.383 0.315", "Ga 1.659 -0.461 -1.389", "O 0.241 -0.435 -2.701", "O 3.275 -0.134 -2.174", "O -2.073 0.832 -0.220", "F 1.675 -2.261 -0.979", "F 0.973 1.892 -2.373", "O 0.772 -0.986 3.826", "O -0.755 -2.784 0.163", "O -2.018 -1.258 -1.752", "H -0.905 1.588 3.111", "H -0.894 -1.500 1.214", "H -0.694 3.425 -0.441", "H 0.389 2.503 -1.195", "H 1.535 -0.293 1.038", "H -0.670 -0.774 -2.401", "H 3.302 0.778 -2.503", "H -2.205 1.579 -0.822", "H 0.209 0.562 -2.820", "H -0.367 -0.828 2.565", "H 1.922 1.164 0.416", "H 0.375 -1.238 4.674", "H 1.186 -0.125 3.997", "H 0.156 -2.718 -0.195", "H -2.151 -0.453 -1.151", "H -1.313 -2.422 -0.562", "H -2.798 -1.330 -2.321"], "intermediate 2": ["O -1.041 2.916 -2.489", "Ga -0.520 1.710 -1.200", "O 1.321 1.773 -0.803", "O -1.548 1.924 0.353", "N -0.843 -0.191 -1.506", "Ga -0.082 -1.510 -0.153", "O -0.215 -0.135 1.400", "O 1.782 -0.836 -0.766", "O -1.956 -2.061 0.528", "F 0.796 -2.586 1.147", "F -0.118 -2.934 -1.380", "O 3.173 -1.472 1.498", "O -3.496 0.078 0.719", "O 2.106 1.165 1.793", "H -0.782 0.658 1.194", "H 1.812 2.408 -1.344", "H -1.541 2.806 0.750", "H 1.768 0.162 -0.858", "H -0.462 -0.470 -2.415", "H 0.664 0.263 1.651", "H 2.473 -1.036 -0.091", "H -2.591 -1.281 0.595", "H -2.373 -2.705 -0.068", "H -1.852 -0.350 -1.580", "H 2.365 -2.036 1.560", "H 3.932 -2.072 1.532", "H -0.407 2.950 -3.222", "H -2.878 0.837 0.557", "H -4.162 0.132 0.017", "H 1.970 1.492 0.873", "H 2.706 0.398 1.711"], "held point 1": ["O -1.531 3.065 -2.259", "Ga -1.131 1.481 -1.403", "O 0.845 1.360 -1.529", "O -1.432 1.567 0.449", "N -1.673 -0.184 -2.039", "Ga 0.328 -1.886 0.319", "O 0.109 -0.281 1.497", "O 1.541 -0.954 -0.803", "O -1.602 -2.184 0.681", "F 1.235 -2.800 1.627", "F 0.139 -3.291 -0.912", "O 3.895 -0.370 0.399", "O -3.210 -0.239 1.245", "O 2.377 0.826 2.300", "H -0.455 0.470 1.134", "H 1.339 2.030 -1.029", "H -1.383 2.459 0.824", "H 1.698 -1.476 -1.605", "H -1.637 -0.274 -3.055", "H 0.969 0.128 1.810", "H 1.174 0.425 -1.218", "H -2.247 -1.420 0.889", "H -2.005 -2.729 -0.014", "H -2.615 -0.444 -1.744", "H 4.376 0.244 -0.175", "H 3.075 -0.613 -0.105", "H -1.207 3.833 -1.764", "H -3.991 -0.239 0.671", "H -2.662 0.540 0.955", "H 3.035 0.431 1.671", "H 2.646 0.523 3.181"], "the products' complex": ["O 1.200 -0.915 -1.382", "Ga -0.632 -0.979 -1.673", "O -1.178 -1.559 -3.333", "O -1.390 -1.918 -0.247", "N -1.318 0.882 -1.547", "Ga 1.181 1.403 1.500", "O -0.120 2.352 0.574", "O -0.357 0.756 2.738", "O 1.602 -0.439 1.077", "F 2.609 1.971 0.362", "F 2.034 1.975 3.019", "O 0.079 -2.416 1.951", "O 2.236 1.507 -2.224", "O -2.477 -0.192 1.517", "H 0.310 3.006 0.004", "H -0.814 -2.430 -3.551", "H -2.023 -2.590 -0.542", "H -0.098 0.078 3.381", "H -2.337 0.904 -1.441", "H -0.902 1.394 -0.734", "H -1.170 0.395 2.261", "H 1.060 -1.150 1.533", "H 1.489 -0.642 0.064", "H -1.093 1.417 -2.391", "H -0.483 -2.357 1.133", "H 0.553 -3.258 1.879", "H 1.599 -0.126 -1.820", "H 3.091 1.519 -2.678", "H 2.437 1.740 -1.283", "H -2.939 0.503 1.023", "H -2.147 -0.831 0.830"]}, "notes_on_the_results": {"doubts": ["The highest point of the climb is held point 1, and no saddle, so the barrier is only a rough one."]}, "run_times": ["search by a learned potential (OrbMol-v2) plus a model of solvation (31 atoms): 735 s on 32 vCPUs (AMD EPYC).", "convergence of saddles, with the descents to their ends, by B3LYP-D4 in C-PCM water, in PySCF, 6 runs (31 atoms): 462 to 1,373 s each on 16 vCPUs (AMD EPYC, Intel Xeon).", "relaxation of the lowest candidates by B3LYP-D4 in C-PCM water, in PySCF, 5 runs (31 atoms): 399 to 785 s each on 16 vCPUs (AMD EPYC, Intel Xeon).", "search by a learned potential (OrbMol-v2) plus a model of solvation, 10 runs (11 to 31 atoms): 32 to 1,998 s each on 16 vCPUs (AMD EPYC, Intel Xeon).", "vibrations by B3LYP-D4 in C-PCM water, in PySCF, 10 runs (31 atoms): 893 to 1,565 s each on 32 vCPUs (AMD EPYC, Intel Xeon).", "def2-TZVPD single points in PySCF, in four functionals in SMD water, and in ωB97M-V also in C-PCM and a vacuum, 11 runs (31 atoms): 876 to 1,353 s each on 8 vCPUs (AMD EPYC, Intel Xeon).", "relaxation of the lowest candidates by B3LYP-D4 in C-PCM water, in PySCF (18 atoms): 242 s on 8 vCPUs (Intel Xeon).", "vibrations by B3LYP-D4 in C-PCM water, in PySCF (18 atoms): 504 s on 16 vCPUs (AMD EPYC).", "relaxation of the lowest candidates by B3LYP-D4 in C-PCM water, in PySCF, 5 runs (2 to 13 atoms): 12 to 157 s each on 4 vCPUs (AMD EPYC, Intel Xeon).", "vibrations by B3LYP-D4 in C-PCM water, in PySCF, 5 runs (2 to 13 atoms): 7 to 186 s each on 4 vCPUs (AMD EPYC).", "def2-TZVPD single points in PySCF, in four functionals in SMD water, and in ωB97M-V also in C-PCM and a vacuum, 6 runs (2 to 18 atoms): 11 to 418 s each on 4 vCPUs (AMD EPYC).", "search by a learned potential (OrbMol-v2) plus a model of solvation, 2 runs (2 to 9 atoms): 11 to 130 s each on 4 vCPUs (AMD EPYC)."]}